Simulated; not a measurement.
{"formula": "Sr3Mg7Sn4", "space_group": "C2/m", "property": "electric field gradients and quadrupole couplings", "method": {"name": "r²SCAN", "program": "dft", "known_error": "In our tests on 74 crystals, 83 quadrupole couplings of various elements lay typically 10% from the measured ones, and within 25% four times in five, though small ones can be far off."}, "notes": ["The gradients are for atoms at rest. Vzz is the tensor's principal value of largest size. A coupling is the size of eQVzz/h, for the isotope's tabulated quadrupole moment Q (Stone, IAEA, INDC(NDS)-0833, 2021). A site's number counts its element's sites in the structure's order.", "Spin–orbit coupling is left out, which can move the gradients at and beside Sn. In our tests it moved some heavy elements' by next to nothing, and Bi's in Bi₂Se₃ by over half."], "caution": "Some of these results are doubtful; see the notes after them.", "structure": {"cell": {"a": 17.964, "b": 4.743, "c": 10.985, "beta": 124.84}, "sites": [["Sr", "2a", 0, 0, 0], ["Sr", "4i", 0.3038, 0, 0.2994], ["Mg", "2c", 0, 0, 0.5], ["Mg", "4i", 0.1604, 0, 0.4297], ["Mg", "4i", 0.3215, 0, 0.9786], ["Mg", "4i", 0.492, 0, 0.6941], ["Sn", "4i", 0.1214, 0, 0.837], ["Sn", "4i", 0.3451, 0, 0.7322]], "relaxed_in": "r²SCAN", "starting_structure": "a calculated one from the Alexandria database"}, "values": {"sites": {"Sr1": {"Vzz_1e21_V_per_m2": 1.31, "asymmetry": 0.7, "isotope": "87Sr", "quadrupole_coupling_size_MHz": 9.69, "highest_NQR_line_MHz": 1.55}, "Sr2": {"Vzz_1e21_V_per_m2": 3.48, "asymmetry": 0.18, "isotope": "87Sr", "quadrupole_coupling_size_MHz": 25.7, "highest_NQR_line_MHz": 4.27}, "Mg1": {"Vzz_1e21_V_per_m2": -0.58, "asymmetry": 0.97, "isotope": "25Mg", "quadrupole_coupling_size_MHz": 2.81, "highest_NQR_line_MHz": 0.746}, "Mg2": {"Vzz_1e21_V_per_m2": 0.85, "asymmetry": 0.03, "Vzz_axis": "at 90° to its shortest bond (to Sn)", "isotope": "25Mg", "quadrupole_coupling_size_MHz": 4.11, "highest_NQR_line_MHz": 1.23}, "Mg3": {"Vzz_1e21_V_per_m2": 0.37, "asymmetry": 0.23, "Vzz_axis": "at 90° to its shortest bond (to Sn)", "isotope": "25Mg", "quadrupole_coupling_size_MHz": 1.77, "highest_NQR_line_MHz": 0.526}, "Mg4": {"Vzz_1e21_V_per_m2": -0.46, "asymmetry": 0.09, "Vzz_axis": "at 13° to its shortest bond (to Sn)", "isotope": "25Mg", "quadrupole_coupling_size_MHz": 2.22, "highest_NQR_line_MHz": 0.666}, "Sn1": {"Vzz_1e21_V_per_m2": 10.6, "asymmetry": 0.5}, "Sn2": {"Vzz_1e21_V_per_m2": 7.76, "asymmetry": 0.7}}}, "ground_state": {"method": "r²SCAN", "program": "dft", "energy_above_hull_meV_per_atom": 33, "magnetic_order": "none"}, "notes_on_the_results": {"notes": ["At Sr1, Sr2, Sn1 and Sn2, a coarser mesh of k-points may change the gradient by up to a quarter, or by 0.04 × 10²¹ V/m² where it is small.", "Where the asymmetry is near 1, Vzz's sign and axis say little."]}, "run_times": {"this_property": ["r²SCAN single point with electric field gradients, 2 runs (14 atoms): 16 s (288 k-points) and 25 s (540 k-points) on 16 vCPUs (AMD EPYC)."]}}